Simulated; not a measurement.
{"title": "Selective deposition: the packing of a layer of aniline on Si(100)-(2×1), with one NH₂ and one H on each dimer, and every NH₂ on the same side of the row", "series": [{"series": "Selective deposition: a layer of aniline on each surface", "what_changes": "the surface"}, {"series": "Selective deposition: a layer of each inhibitor on Si(100)-(2×1), with one NH₂ and one H on each dimer, and every NH₂ on the same side of the row", "what_changes": "the inhibitor"}], "layer": "a layer of C₆H₆N and H from aniline, held by N–Si bonds, in which each molecule has opened one of the face's own bonds", "equation": "aniline → C₆H₆N* + H*", "notation": "A star marks what is bound to the surface. The bonds to the face that are named or listed are only those of each molecule's largest fragment.", "method": {"slab": "The slab was cut from the bulk crystal, with 7 atomic layers and an H-capped back. The lowest 2 layers and their H are held. The top's arrangement is the lowest in DFT of several that annealing with the learned potential PET-MAD-S proposed. For this record DFT relaxed all but the 32 held atoms of the slab's 88 (Si₅₆N₄H₂₈), in a periodic cell of 10.87 by 10.87 Å at 90° (1.18 nm²) that is 30 Å high.", "dft": "Plane-wave PAW DFT, with a cutoff of 510 eV (around which the plane waves fade out), a 2×2 mesh of k-points shifted from Γ by 0.5 and 0.5 of a step, Gaussian smearing of 0.01 eV and a dipole correction. Each gas is one molecule in a box, at the same cutoff. Structures were converged on r²SCAN+rVV10's own forces, nearly always to 0.04 eV/Å, and to 0.1 unless a doubt says otherwise, by our optimiser, in which a learned potential only chooses the next point. Each energy is then a single point with a search for lower electronic states, magnetic ones included. The values in HSE06-D3(BJ), optB88-vdW, rev-vdW-DF2 and ωB97M-V are such single points on r²SCAN+rVV10's structures, and not those methods' own minima or saddles.", "form": "Its form is the product of a first reaction on the clean face: scission of its N–H bond. Each molecule adds across a bond of the face's, which opens. Only bonds between the same elements as in that reaction, at about the same depths, were tried, and at most one at each of the face's atoms.", "search": "Molecules were added one at a time, from 333 starts in all, which the potential PET-MAD (PET-MAD-S 1.6, learned from r²SCAN without spin), with D3(BJ) added, relaxed and ranked. In that search each took the lowest site that was left, and the earlier ones kept theirs, though DFT may have preferred other sites at each coverage. The best were also annealed from 450 K with a second learned potential. At each listed coverage DFT took a few steps from the best few of each search, and relaxed the lowest. A lower packing may exist.", "warnings": "The optimiser's points go through the program's interface for dynamics, which can warn of a trajectory's energy whenever the search jumps to an unrelated structure. A real change of electronic state at a given structure shows against its single point, and is then listed as a doubt."}, "known_errors": ["This method's transition states missed our check against measurements: r²SCAN+rVV10 put 18 of 19, mostly of small molecules on silicon and metals, lower against the gas than experiments do, and was off by 0.38 eV on average (76% of their mean size, or 3.7 decades in a rate at 250 °C), and rev-vdW-DF2 by 0.30 eV (59%). A second check judged r²SCAN+rVV10's mean errors by pass marks that we fixed beforehand. Its measurements are mostly of small molecules, and its desorptions mostly of weakly bound ones, near 200 K. The 55 free-energy barriers to desorption from metals were 22% off, mostly too high, which passes, but is no better than guessing one value for all (rev-vdW-DF2 was 30% off, mostly too low, and misses). Without Au and Ag r²SCAN+rVV10's error is 32%, which would miss. The 31 on bare oxides and graphite were 18% off, which passes (rev-vdW-DF2 was 29% off, and misses). The 20 prefactors of desorption were 1.5 decades off, mostly too high, which only just passes, but is no better than guessing one value for all. The 16 free-energy barriers to a first reaction on metals were 26% off, mostly too low, which misses (rev-vdW-DF2 was 26% off, mostly too low, and misses). The 14 free-energy barriers to a layer's decomposition on metals were 51% off, mostly too high, which misses, and is no better than guessing one value for all (rev-vdW-DF2 was 50% off, and misses). The worst was four times too high, in a perfect layer that left its fragments no free site, and 3 more layers gave no value. The 10 chances that a precursor reacts at a collision were 4.2 decades off, too high in 8, which misses, and is no better than guessing one value for all (rev-vdW-DF2 was 4.0 decades off, too high in 8, and misses). About half of those references are our estimates from the dose that saturates a face, whereas the calculation is for its best site. The 12 chances that H₂ or CH₄ reacts at a collision with a metal were 1.6 decades off, too high in 12, which passes (rev-vdW-DF2 was 1.0 decades off, too high in 10, and passes). The 43 full layers' densities were 27% off, which misses. On metals the outcome was right for 42 of 43 molecules that react on heating, and 18 of 27 that leave whole, which misses. Another 5 of its slowest cases hadn't ended. No rate was checked for a precursor of Mo, Ru or Hf, on a native oxide, or for any precursor on a layer.", "Of 30 random early layers that were searched again, twice as hard and from another seed, 28 (nine on conductors) were compared in r²SCAN+rVV10, as the other two had since been given another form. The full layer's count changed in 10 (36%), by one molecule in seven and by two in three, so its density is rough. At the same coverage the mean energy of adding moved by 0.05 eV on average (4% of its mean size), either way. The first molecule's moved by over 0.1 eV in five, and by 0.69 eV (32%) at most.", "Every molecule takes one form, that of the first on the clean face, and counts only if it lies about as close to the face as that. Later reactions, such as further bonds to the face or cross-links, are left out, as are the barriers to adding each molecule. The cell holds a whole number of molecules, so the density comes in steps of 0.85 per nm². A real layer has disorder and gaps that so small a cell can't show.", "Energies are electronic ones, extrapolated to no smearing, with no zero-point, thermal or entropy terms and no spin–orbit coupling. They hold for this slab and coverage, and the slab's size wasn't varied for this case.", "These are calculated steps on ideal slabs, and no forecast of whether or where a film grows, even where the methods agree. A rule that we built on such steps called 22 of 50 published cases of selective deposition rightly (44%), where always saying “no selectivity” gets 25."], "coverages": {"about": "An energy of adding is the equation's, for each molecule that was added since the row before, and is negative where that is favourable. Heights are those of each molecule's top atom above the clean face's four highest heavy atoms. The hidden share and the widest opening (a circle's diameter) are of the molecules' van der Waals spheres, seen from straight above. The spacing is the mean distance to the nearest molecule's foot. Charges are Bader's, for each molecule's largest fragment. All but the energies are r²SCAN+rVV10's.", "in_order": [{"molecules": 0, "per_nm2": 0.0, "protons_on_the_face": {"N–H": 8}, "dipole_e_Å": 0.43, "levels_from_the_vacuum_eV": {"highest_filled": -4.52, "lowest_empty": -3.01}}, {"molecules": 1, "per_nm2": 0.8, "energy_of_adding_eV": {"r²SCAN+rVV10": -0.72, "rev-vdW-DF2": -0.64, "optB88-vdW": -0.85, "HSE06-D3(BJ)": -0.74, "ωB97M-V": -0.87}, "bonds_to_the_face": {"N–Si": {"for_each_molecule": 1.0, "mean_Å": 1.74}}, "heights_Å": [4.3], "spacing_Å": 10.9, "hidden_share": 0.24, "widest_opening_Å": 9.0, "charge_e": -0.81, "protons_on_the_face": {"N–H": 8}, "dipole_e_Å": 0.48, "levels_from_the_vacuum_eV": {"highest_filled": -4.47, "lowest_empty": -2.9}}, {"molecules": 2, "per_nm2": 1.7, "bonds_to_the_face": {"N–Si": {"for_each_molecule": 1.0, "mean_Å": 1.75}}, "heights_Å": [4.5, 4.6], "spacing_Å": 4.7, "hidden_share": 0.44, "widest_opening_Å": 6.7, "charge_e": -0.81, "protons_on_the_face": {"N–H": 8}, "dipole_e_Å": 0.44, "levels_from_the_vacuum_eV": {"highest_filled": -4.46, "lowest_empty": -2.89}}, {"molecules": 3, "per_nm2": 2.5, "is": "the full layer", "bonds_to_the_face": {"N–Si": {"for_each_molecule": 1.0, "mean_Å": 1.74}}, "heights_Å": [4.2, 4.5, 4.8], "spacing_Å": 4.5, "hidden_share": 0.68, "widest_opening_Å": 4.8, "protons_on_the_face": {"N–H": 8}, "dipole_e_Å": 0.33, "levels_from_the_vacuum_eV": {"highest_filled": -4.66, "lowest_empty": -3.05}}, {"molecules": 4, "per_nm2": 3.4, "is": "one more than the full layer", "bonds_to_the_face": {"N–Si": {"for_each_molecule": 1.0, "mean_Å": 1.76}}, "hydrogen_bonds": {"the face's N–H to its N": {"for_each_molecule": 0.2, "mean_Å": 2.16}, "its N–H to the face's N": {"for_each_molecule": 0.2, "mean_Å": 2.2}}, "heights_Å": [4.0, 4.1, 4.2, 4.7], "spacing_Å": 3.7, "hidden_share": 0.88, "widest_opening_Å": 1.9, "protons_on_the_face": {"N–H": 8}, "dipole_e_Å": 0.52, "levels_from_the_vacuum_eV": {"highest_filled": -4.35, "lowest_empty": -2.76}}]}, "full_layer": {"criterion": "By our own criterion the layer is full once further molecules would each gain over 0.5 eV less than the first, on average. That is the least limit that we use.", "molecules": 3, "per_nm2": 2.5, "count_by_each_method_among_the_listed_coverages": {"r²SCAN+rVV10": 3, "rev-vdW-DF2": 3, "optB88-vdW": 3, "HSE06-D3(BJ)": 3, "ωB97M-V": 3}}, "values": [{"quantity": "the energy of adding the first molecule", "eV": {"r²SCAN+rVV10": -0.72, "rev-vdW-DF2": -0.64, "optB88-vdW": -0.85, "HSE06-D3(BJ)": -0.74, "ωB97M-V": -0.87}, "agreement": "The slab's 5 methods with dispersion agree on the sign, and span 0.23 eV, or 32% of r²SCAN+rVV10's value."}, {"quantity": "the mean energy of adding a molecule, up to the full layer", "eV": {"r²SCAN+rVV10": -0.73, "rev-vdW-DF2": -0.64, "optB88-vdW": -0.87, "HSE06-D3(BJ)": -0.77, "ωB97M-V": -0.91}, "agreement": "The slab's 5 methods with dispersion agree on the sign, and span 0.27 eV, or 37% of r²SCAN+rVV10's value."}], "structure": {"about": "The full layer as r²SCAN+rVV10 relaxed it, in Å, without the hydrogens on carbon. The vacuum lies along +z.", "cell_in_the_plane": [[10.87, 0.0], [0.0, 10.87]], "molecules": ["N 2.45 0.22 16.67; C 3.29 0.51 17.74; C 4.64 0.15 17.76; C 5.44 0.43 18.86; C 4.92 1.10 19.96; C 3.57 1.46 19.96; C 2.77 1.17 18.87; H 1.53 0.63 16.79; H 1.41 1.39 14.72", "N 8.52 9.72 16.32; C 8.91 9.76 17.66; C 8.85 8.57 18.41; C 9.20 8.56 19.75; C 9.62 9.73 20.38; C 9.69 10.90 19.64; C 9.34 10.93 18.29; H 8.41 8.77 15.99; H 10.74 8.35 16.39", "N 7.76 5.57 16.67; C 8.34 5.05 17.84; C 9.72 5.15 18.04; C 10.30 4.64 19.20; C 9.51 4.03 20.17; C 8.14 3.95 19.98; C 7.55 4.44 18.83; H 6.78 5.83 16.79; H 6.85 6.89 14.83"], "atoms_of_the_face_that_they_are_bonded_to": "Si 5.70 7.84 14.94; Si 2.93 -0.20 15.05; Si 8.31 5.22 15.05; Si 11.13 7.91 15.02; Si 8.05 10.94 15.17; Si 0.34 2.42 14.90"}, "notes_on_the_results": {"doubts": ["By r²SCAN+rVV10 this form wouldn't be taken up in 100 s at 100 Pa and then stay for a second, between 100 and 300 °C, so the layer may not form."]}, "run_times": ["search for a layer's packing with the learned potential PET-MAD and D3(BJ), 5 runs (102 to 158 atoms): 1 to 473 s each on 32 vCPUs (Intel Xeon).", "r²SCAN+rVV10 relaxation, with the learned potential PET-MAD choosing the steps, 3 runs (88 to 116 atoms): 23 to 330 s each on 16 vCPUs (AMD EPYC, Intel Xeon).", "r²SCAN+rVV10 single point, with a search for lower electronic states, 7 runs (88 to 144 atoms): 105 to 267 s each on 16 vCPUs (AMD EPYC, Intel Xeon).", "anneals by molecular dynamics, and relaxations with a learned potential, and not DFT, 4 runs (102 to 144 atoms): 113 to 135 s each on one shared H100.", "r²SCAN+rVV10 start of a relaxation, with the learned potential PET-MAD choosing the steps, 20 runs (102 to 144 atoms): 45 to 342 s each on 16 vCPUs (AMD EPYC, Intel Xeon).", "r²SCAN+rVV10 relaxation of a molecule in the DFT code, with the learned potential PET-MAD choosing the steps (14 atoms): 44 s on 8 vCPUs (AMD EPYC).", "r²SCAN+rVV10 single point of a molecule in the DFT code, with a search for lower electronic states (14 atoms): 64 s on 8 vCPUs (AMD EPYC).", "search for a layer's weakest molecule with the learned potential PET-MAD and D3(BJ) (130 atoms): 195 s on 16 vCPUs (AMD EPYC).", "rev-vdW-DF2 single point, with a search for lower electronic states, 6 runs (88 to 144 atoms): 43 to 138 s each on 16 vCPUs (AMD EPYC, Intel Xeon).", "optB88-vdW single point, with a search for lower electronic states, 6 runs (88 to 144 atoms): 49 to 302 s each on 16 vCPUs (AMD EPYC, Intel Xeon).", "HSE06-D3(BJ) single point, with a search for lower electronic states, 6 runs (88 to 144 atoms): 234 to 801 s each on 16 vCPUs (AMD EPYC, Intel Xeon).", "ωB97M-V single point, with a search for lower electronic states, 6 runs (88 to 144 atoms): 1,497 to 5,359 s each on 16 vCPUs (AMD EPYC, Intel Xeon).", "rev-vdW-DF2 single point of a molecule in the DFT code, with a search for lower electronic states (14 atoms): 30 s on 8 vCPUs (AMD EPYC).", "optB88-vdW single point of a molecule in the DFT code, with a search for lower electronic states (14 atoms): 28 s on 8 vCPUs (AMD EPYC).", "HSE06-D3(BJ) single point of a molecule in the DFT code, with a search for lower electronic states (14 atoms): 70 s on 8 vCPUs (Intel Xeon).", "ωB97M-V single point of a molecule in the DFT code, with a search for lower electronic states (14 atoms): 86 s on 8 vCPUs (AMD EPYC)."]}